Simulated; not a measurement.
{"subject": "Diffusion of one Ni adatom on Fe(110)", "series": ["Adatoms on Fe(110), in which the adatom changes", "Ni adatoms on metals' bcc (110) faces, in which the substrate's metal changes"], "substrate": "The cell has Fe₆₄ and one adatom, in 9.91 × 9.91 Å at 109°, and is 21.6 Å high. It was cut from the bcc crystal (a = 2.861 Å in RPBE), with close-packed rows along x, and its lowest 32 atoms are held. In RPBE the slab's moments of over 0.3 μB are all parallel. The clean slab was relaxed in each semilocal method, also from one random shake, which found nothing lower by over 0.02 eV. No other reconstruction was tried, whatever the real face does.", "method": {"RPBE": "Plane-wave PAW in the DFT code, with a cutoff of 420 eV (the middle of a smooth one), 3 × 3 k-points centred on Γ, Gaussian smearing of 0.15 eV extrapolated to zero, and a dipole correction. Spin is collinear, with a free moment. Each site and saddle is converged to 0.03 eV/Å on DFT's own forces, and each saddle's DFT curvature along its path is negative or nearly zero, unless a doubt says otherwise. Forces had an SCF tolerance of 1e-6 eV an atom, which is looser than the default. Each energy had the default, and the program's search for lower electronic states. In a magnetic slab that search keeps the order of the slab's moments.", "r²SCAN+rVV10": "Converged in the same way at its own lattice constant (-0.2%), with a cutoff of 510 eV. Its points began at RPBE's, and it had no search of its own for other sites or paths.", "search": "The learned potential PET-OMat-S v1.0.0, corrected to this case's 10 RPBE points, proposed the structures. From 6 unlike places it found 1 site and traced 2 paths between sites, and 2 exchanges with one surface atom, of which DFT followed the lowest if it came within about 0.6 eV of the hops. Every energy here is DFT's, but which sites a saddle joins, and the stability of each point in other directions, rest on that corrected potential. An exchange that DFT didn't follow can still end far below the adatom's lowest site.", "left_out": "The energies have no zero-point or thermal part, and no spin–orbit coupling. The cell is neutral, and the surface has no defects but those named."}, "known_errors": ["Against 87 measured barriers on flat faces, mostly of metals, r²SCAN+rVV10's median error is 26% (0.08 eV), more often too high than too low, which misses our mark of 20%. Between cases that share an adatom or a substrate and differ by over 0.1 eV, it has the right order in 169 of 186 pairs, with a mean error of 47% of the mean difference. The measurements have errors too, and those of different laboratories sometimes differ severalfold. On the 67 that all three have, the median errors are 25% in r²SCAN+rVV10, 26% in PBEsol and 19% in RPBE.", "Against 26 measured adsorption energies of metal atoms, nearly all on metals, r²SCAN+rVV10's median error is 26% (0.53 eV; always guessing the measured median gives 15%), and it binds too strongly in 21. That misses our mark of 10%.", "A harder search from other starts, begun on another potential, was made for 24 random cases of this sort. It changed none of 31 barriers by over 0.03 eV, and 2 more had a value in only one of the searches. Rearranged structures are only met by chance, and it met one over 0.1 eV below the usual search's lowest in 1 of those cases. In one its lowest site was 1.6 eV (20%) higher.", "In 15 random cases on flat metals, two more layers with a finer k-mesh and more vacuum changed barriers by a mean of 0.01 eV (2% of their mean size) and at most 0.03 eV, and adsorption energies by a mean of 0.04 eV (1% or less of their mean size) and at most 0.14 eV. In 1 case the larger cell gave no barrier. In one more the two cells' lowest sites were unlike structures, 2.8 eV apart.", "In 11 random cases on flat metals, a wider cell changed barriers by a mean of 0.01 eV (3% of their mean size) and at most 0.07 eV, and adsorption energies by a mean of 0.04 eV (1% of their mean size) and at most 0.11 eV. In one more the two cells' lowest sites were unlike structures, 1.1 eV apart."], "meanings": "An adsorption energy is from the clean slab and the free atom, and is negative where the atom binds. A barrier for hopping is the highest saddle on the lowest route that was found from the adatom's lowest site to a copy of it, less that site's energy. A structure counts as rearranged, and not as a site, if an atom of the slab has left its place, or if the adatom lies over 2 Å below where it would touch the slab from above (by covalent radii).", "energies_eV": {"barrier for hopping, in the easiest direction": {"RPBE": 0.32, "r²SCAN+rVV10": 0.354}, "adsorption energy": {"RPBE": -3.966, "r²SCAN+rVV10": -4.641}}, "rates_per_second": {"about": "At 25, 100, 250 and 400 °C, for crossing one copy of that saddle from the site that its barrier counts from, by transition-state theory with no tunnelling or recrossing. Every method takes RPBE's prefactors, which treat the adatom alone, on a held slab, as a quantum harmonic oscillator. The prefactors haven't been checked against measurements, and an error of 0.1 eV in a barrier changes a rate 49-fold at 25 °C and 5.6-fold at 400 °C.", "hopping, in the easiest direction": {"prefactor": "2.2e12, 2.2e12, 2.2e12, 2.2e12 (from vibrations of 2.1, 4.1 and 6.5 THz at the site, and 3.8 and 6.7 THz across the saddle)", "RPBE": "8.6e6, 1.0e8, 1.8e9, 8.8e9", "r²SCAN+rVV10": "2.3e6, 3.6e7, 8.5e8, 4.9e9"}}, "routes_in_RPBE": {"barrier for hopping, in the easiest direction": "Routes of this height span the whole plane. On the corrected potential one of them has 1 move, of 2.5 Å, and advances by (0.8, -2.3) Å."}, "sites_and_saddles_in_RPBE": {"lowest site": {"place": "a long bridge (the lattice's own site)", "nearest_neighbours_A": "2 Fe at 2.30, 2 Fe at 2.57", "height_over_the_clean_slab's_outermost_atom_A": 1.7, "most_displaced_atom_of_the_slab": "Fe, by 0.09 Å", "adatom's_Bader_charge_e": -0.2, "adatom's_Hirshfeld_moment_muB_along_the_top_layer's": 1.02, "change_in_the_work_function_eV": -0.23, "atoms_around_the_adatom_A": "Ni 0.00 0.00 0.00; Fe 0.87 1.23 -1.75; Fe -0.87 -1.23 -1.75; Fe -1.62 1.14 -1.63; Fe 1.62 -1.15 -1.63; Fe 0.00 0.00 -3.74; Fe 0.00 3.51 -1.68; Fe -3.31 -1.17 -1.68; Fe 3.32 1.17 -1.68; Fe 0.01 -3.52 -1.68"}, "saddle of the hop": {"energy_over_the_lowest_site_eV": 0.32, "place": "a short bridge", "nearest_neighbours_A": "2 Fe at 2.26", "height_over_the_clean_slab's_outermost_atom_A": 1.77, "most_displaced_atom_of_the_slab": "Fe, by 0.12 Å", "adatom's_Bader_charge_e": -0.16, "adatom's_Hirshfeld_moment_muB_along_the_top_layer's": 1.02, "change_in_the_work_function_eV": -0.25, "adatom's_rough_share_of_the_motion_along_the_path": 0.95, "atoms_around_the_adatom_A": "Ni 0.00 0.00 0.00; Fe 1.30 -0.02 -1.85; Fe -1.30 0.02 -1.85; Fe -0.40 -2.27 -1.68; Fe 0.40 2.27 -1.68; Fe 2.09 -2.34 -1.75; Fe -2.09 2.34 -1.75; Fe 0.40 -1.18 -3.82; Fe -0.40 1.18 -3.82; Fe 2.88 2.32 -1.77; Fe -2.88 -2.32 -1.77; Fe 3.73 -0.02 -1.76; Fe -3.73 0.02 -1.76"}}, "clean_surface": {"work_function_eV": {"RPBE": 4.62, "r²SCAN+rVV10": 4.99}, "top_layer's_d_band_centre_from_the_Fermi_level_eV": {"RPBE": {"Fe": -0.7}}, "largest_Hirshfeld_moment_of_an_atom_muB": {"RPBE": 2.73, "r²SCAN+rVV10": 2.88}}, "free_atom": {"moment_muB": {"RPBE": 2.0, "r²SCAN+rVV10": 2.0}}, "run_times": ["r²SCAN+rVV10 relaxation of a bulk metal in the DFT code (1 atoms): 10 s on 8 vCPUs (AMD EPYC).", "r²SCAN+rVV10 relaxation of a clean slab (64 atoms): 313 s on 16 vCPUs (AMD EPYC).", "RPBE relaxation of a bulk metal in the DFT code (1 atoms): 7 s on 8 vCPUs (AMD EPYC).", "RPBE relaxation of a clean slab, 2 runs (64 atoms): 170 to 349 s each on 16 vCPUs (Intel Xeon).", "search for sites and paths on the learned potential PET-OMat-S v1.0.0 (65 atoms): 113 s on 8 vCPUs (AMD EPYC).", "RPBE single points that steer the search in the DFT code, 3 runs (65 atoms): 11 to 13 s each on one H100.", "search for sites and paths on the learned potential PET-OMat-S v1.0.0, corrected to the DFT points so far, 2 runs (65 atoms): 113 to 147 s each on 8 vCPUs (AMD EPYC, Intel Xeon).", "RPBE points that settle a minimum, and its search for lower states, in the DFT code (65 atoms): 28 s on one H100.", "RPBE points that settle a saddle, and its search for lower states, in the DFT code (65 atoms): 29 s on one H100.", "RPBE single point of a clean slab, with the search for lower states, in the DFT code (64 atoms): 142 s on 16 vCPUs (AMD EPYC).", "RPBE states of a free atom in the DFT code (1 atoms): 18 s on 8 vCPUs (AMD EPYC).", "RPBE single points for the adatom's vibrations in the DFT code, 2 runs (65 atoms): 30 to 35 s each on one H100.", "r²SCAN+rVV10 single point of a clean slab, with the search for lower states, in the DFT code (64 atoms): 958 s on 16 vCPUs (Intel Xeon).", "r²SCAN+rVV10 states of a free atom in the DFT code (1 atoms): 150 s on 8 vCPUs (AMD EPYC).", "r²SCAN+rVV10 points that settle a minimum, and its search for lower states, in the DFT code (65 atoms): 29 s on one H100.", "r²SCAN+rVV10 points that settle a saddle, and its search for lower states, in the DFT code (65 atoms): 50 s on one H100."]}